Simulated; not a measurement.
{"formula": "Cs2MgGe3Se8", "space_group": "P2_12_12_1", "property": "relaxed structure and ground state", "method": {"name": "PBE", "program": "VASP 6.6.1", "in_general": "The crystal is relaxed with density functional theory in VASP, a plane-wave PAW code, using PBE, a GGA functional, with spin. DFT starts from a learned potential's guess (PET-MAD or PET-OMat) where that lies near the starting structure, and from the starting structure too where the guess goes far. A few collinear magnetic orders are tried wherever a moment survives, and the relaxation keeps the starting symmetry unless such an order lowers it. All this is at 0 K, for perfectly ordered crystals, without zero-point energy, spin–orbit coupling, a Hubbard U or long-range dispersion forces. VASP gives the energies, forces and stresses, and our own optimiser moves the atoms and the cell, with the stress corrected for the finite cutoff."}, "values": {"volume_Å3_per_atom": 35.0, "density_g_per_cm3": 3.86, "formation_energy_eV_per_atom": -0.733, "band_gap_eV": 1.54, "least_direct_gap_eV": 1.54, "magnetic_order": "none"}, "structure": {"cell": {"a": 7.811, "b": 13.889, "c": 18.067}, "sites": [["Cs", "4a", 0.2143, 0.2095, 0.3476], ["Cs", "4a", 0.2429, 0.1285, 0.9425], ["Mg", "4a", 0.0155, -0.0038, 0.6488], ["Ge", "4a", 0.0153, 0.5309, 0.3479], ["Ge", "4a", 0.2298, 0.5485, 0.6813], ["Ge", "4a", 0.2426, 0.5479, 0.0204], ["Se", "4a", -0.0012, 0.4182, 0.4523], ["Se", "4a", 0.004, 0.9259, 0.2609], ["Se", "4a", 0.0059, 0.1162, 0.7593], ["Se", "4a", 0.0134, 0.1044, 0.5301], ["Se", "4a", 0.2062, 0.382, 0.6414], ["Se", "4a", 0.2324, 0.1275, 0.1499], ["Se", "4a", 0.2371, 0.3801, 0.0588], ["Se", "4a", 0.2367, 0.3742, 0.847]], "relaxed_in": "PBE", "starting_structure": "a measured one from the Crystallography Open Database", "before_relaxation": {"space_group": "P2_12_12_1", "cell": {"a": 7.663, "b": 12.724, "c": 17.772}, "sites": [["Cs", "4a", 0.2306, 0.1874, 0.3483], ["Cs", "4a", 0.2442, 0.1261, 0.9462], ["Mg", "4a", 0.0193, 0.001, 0.6524], ["Ge", "4a", 0.0168, 0.5255, 0.3467], ["Ge", "4a", 0.235, 0.5501, 0.6776], ["Ge", "4a", 0.2399, 0.56, 0.017], ["Se", "4a", 0, 0.4027, 0.4497], ["Se", "4a", 0.0038, 0.9127, 0.2622], ["Se", "4a", 0.0089, 0.1212, 0.7677], ["Se", "4a", 0.0154, 0.1207, 0.5353], ["Se", "4a", 0.221, 0.3694, 0.6402], ["Se", "4a", 0.2285, 0.1313, 0.1501], ["Se", "4a", 0.2341, 0.3796, 0.053], ["Se", "4a", 0.2365, 0.3719, 0.8435]]}}, "measured": ["Measured at an unlisted temperature: a = 7.663 Å, b = 12.724 Å and c = 17.772 Å (Morris et al., Chemistry of Materials, 2013; COD 4001805). The relaxed volume is 13.1% larger. In the measured cell, the relaxed fractional coordinates put the farthest atom 0.31 Å from its measured place. One Cs atom's nearest Cs in the measured crystal lies at 4.36 Å, and in the relaxed one those two lie 5.01 Å apart. Either the calculation or the measurement may be at fault, since published coordinates are often much less sure than the cell."], "notes_on_the_results": {"notes": ["Relaxed Cs₂MgGe₃Se₈: space group P2_12_12_1, 56 atoms in the primitive cell, 35.00 Å³ per atom, 3.86 g/cm³", "Neighbours: Cs1 has 8 Se at 3.75 to 4.17 Å [2 more Se at 4.55 to 4.60 Å]. Cs2 has 9 Se at 3.75 to 4.08 Å. Mg has 4 Se (2 at 2.60, 1 at 2.61 and 1 at 2.62 Å) [MgSe₄ tetrahedron, angles 98 to 116°]. Ge1, Ge2 and Ge3 have 4 Se at 2.33 to 2.45 Å [GeSe₄ tetrahedron, angles 97 to 117°]. Se1, Se2 and Se5 have 2 Ge at 2.41 to 2.45 Å (83 to 103° apart) and 2 Cs at 3.85 to 4.17 Å. Se3 and Se6 have 1 Ge at 2.33 to 2.35 Å, 1 Mg at 2.60 to 2.61 Å and 2 Cs at 3.75 to 3.84 Å. Se4 has 1 Ge at 2.33 Å, 1 Mg at 2.62 Å and 3 Cs (1 at 3.93, 1 at 4.07 and 1 at 4.12 Å). Se7 has 2 Ge at 2.43 and 2.44 Å (82° apart) and 3 Cs (1 at 3.86, 1 at 3.95 and 1 at 4.08 Å). Se8 has 1 Ge at 2.34 Å, 1 Mg at 2.60 Å and 1 Cs at 3.82 Å. The shortest Ge–Ge distance is 3.21 Å and Mg–Ge 3.69 Å.", "Formation energy: −0.733 eV per atom, from bcc Cs (space group Im-3m), hcp Mg (space group P6_3/mmc), Ge (space group Fd-3m) and trigonal Se (space group P3_121).", "Magnetism: no moments survive from a start with parallel spins.", "Band gap (PBE): 1.54 eV, direct, at Γ."]}, "run_times": {"this_calculation": ["The learned potential PET-MAD, first guess at the structure, which DFT may not use (56 atoms): 18 s on 4 vCPUs (AMD EPYC).", "VASP, PBE single point (56 atoms, 4 k-points, spin-polarised, light settings): 8.2 min on 32 vCPUs (AMD EPYC).", "The learned potential PET-OMat, finite-difference Hessian to precondition DFT's relaxation, 3 runs (56 atoms): 14 to 21 s each on 4 vCPUs (Intel Xeon), summing to 51 s.", "VASP, PBE relaxation, 3 runs (56 atoms): from 30 min (4 k-points, 3 steps) to 79 min (4 k-points, 9 steps) on 32 vCPUs (AMD EPYC), summing to 2.9 h.", "VASP, PBE single point with band energies (56 atoms, 6 k-points, bands at 45 k-points): 77 min on 32 vCPUs (AMD EPYC).", "Together these used 138 vCPU-hours."]}}